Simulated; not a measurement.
{"formula": "KNa2AgBr4", "space_group": "Cmcm", "property": "orbital make-up of the electronic states", "method": {"name": "r²SCAN+rVV10, with Löwdin's projections of the states", "program": "our DFT code", "known_error": "In our tests on 61 crystals, our DFT code and VASP agreed within 0.05 eV on a centre and 1 point on a share nine times in ten, but another choice of orbitals often changes a share by 10 to 60% of itself, and typically moves a centre by 0.1 eV, or by 0.3 for an early metal's d and 0.7 for a metal's p."}, "notes": ["Our DFT code projects the states on free atoms' orbitals, made orthogonal by Löwdin's method, and our own script averages over energy, so counts and shares are approximate.", "A shell's centre is the mean energy of the middle 80% of its filled states, over all its element's atoms, and its marks are the means around their 10% and 90% points. Its count includes its share of the bonds, so a formally empty shell has one too.", "Energies are from the valence-band top, and states are counted down to −12 eV, or −17 for K 3p and Br 4p. A shell may have gaps between its marks, so its centre is a mean and needn't be a level. Weight in a distant band can pull a mark far out, and the centre too.", "The shares of the highest filled and the lowest empty state are means over any states that are degenerate with them. Those within 0.3 eV can differ, since a flatter band nearby can outweigh that state.", "These states are calculated without spin–orbit coupling, which would split Br 4p.", "The remaining notes are on the crystal's structure and ground state.", "r²SCAN+rVV10 puts Cu's and Ag's filled d levels too high, so such a compound's gap is typically 1 to 2 eV too narrow, and can close."], "caution": "Some of these results are doubtful; see the notes after them.", "structure": {"cell": {"a": 4.307, "b": 14.405, "c": 14.69}, "sites": [["K", "4c", 0, 0.132, 0.25], ["Na", "8f", 0, 0.3754, 0.0536], ["Ag", "4c", 0, 0.8564, 0.25], ["Br", "4a", 0, 0, 0], ["Br", "4c", 0, 0.464, 0.25], ["Br", "8f", 0, 0.263, 0.6119]], "relaxed_in": "r²SCAN+rVV10", "starting_structure": "a calculated one from the Alexandria database"}, "values": {"filled_shells": {"K 3p": {"electrons_per_atom": 6.0, "centre_eV": -12.43, "lower_mark_eV": -12.5, "upper_mark_eV": -12.4}, "Ag 4d": {"electrons_per_atom": 9.9, "centre_eV": -2.12, "lower_mark_eV": -3.3, "upper_mark_eV": -0.4}, "Br 4p": {"electrons_per_atom": 5.7, "centre_eV": -1.58, "lower_mark_eV": -3.2, "upper_mark_eV": -0.5}}, "shares_within_0.3_eV_of_the_valence_band_top_percent": {"Br 4p": 65, "Ag 4d": 34, "the rest": 1}, "shares_within_0.3_eV_of_the_conduction_band_bottom_percent": {"Br 4p": 10, "the rest": 90}, "shares_of_the_highest_filled_state_percent": {"Br 4p": 71, "Ag 4d": 28, "the rest": 1}, "shares_of_the_lowest_empty_state_percent": {"Br 4p": 7, "the rest": 93}}, "ground_state": {"method": "r²SCAN+rVV10", "program": "our DFT code", "energy_above_hull_meV_per_atom": 37, "magnetic_order": "none"}, "notes_on_the_results": {"notes": ["The highest energy at which K 3p holds most of the states is −12.38 eV, and the next band begins 8.70 eV above that.", "The rest of the states lies in shells that aren't named, such as most elements' outer s, or in no orbital, as between the atoms. At the conduction-band bottom it is so large that the named shells are a poor description. Most metals' empty p shells aren't projected on, so their neighbours' counts and shares take in part of that weight."]}, "run_times": {"this_property": ["Our DFT code, r²SCAN+rVV10 single point with density of states (16 atoms, 108 k-points, 784-point k-mesh for the density of states): 24 s on 16 vCPUs (AMD EPYC)."]}}